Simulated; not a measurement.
{"formula": "VSiO3", "space_group": "C2/c", "property": "magnetic ground state among collinear orders", "method": {"name": "r²SCAN+U (U = 1 eV on V)", "program": "dft", "known_error": "On oxides and halides with a U in our tests, it told rightly whether a magnet has a net moment or is an antiferromagnet in 158 of 184, missed measured ordered moments by 0.3 μB on average, and gave an order to 10 of 11 that really have none. Its competing phases and elements may have used one too. Put on one zero, their energies agreed within 0.13 meV per atom in nine of ten, but about one magnetic run in fifty ended in another state."}, "notes": ["The moments are spins alone, and a site's is that within a sphere whose radius is about 0.4 of its atom's shortest bond.", "A label such as V1 counts that element's sites, in the structure's order.", "In our tests on oxides, the gap in r²SCAN with a U missed measured ones by 0.5 eV on average, and was about as often too wide as too narrow."], "caution": "Some of these results are doubtful; see the notes after them.", "values": {"magnetic_order": "antiferromagnetic", "kind_of_order_is_decided_in_this_method": true, "net_moment_μB_per_formula_unit": 0.0, "site_moments_μB": {"V1": [2.18, -2.18], "V2": [2.25, -2.25]}, "list_of_orders": [{"order": "the ground state's order (spins opposed in all of the V1–V1 pairs at 3.04 Å, all of the V1–V2 pairs at 3.04 Å, all of the V2–V2 pairs at 4.69 Å and none of the V1–V2 pairs at 4.89 Å)", "energy_meV_per_magnetic_atom": -127}, {"order": "spins opposed in all of the V1–V1 pairs at 3.04 Å, all of the V1–V2 pairs at 3.04 Å, all of the V2–V2 pairs at 4.69 Å and all of the V1–V2 pairs at 4.89 Å", "energy_meV_per_magnetic_atom": -126}, {"order": "spins opposed in all of the V1–V1 pairs at 3.04 Å, all of the V1–V2 pairs at 3.04 Å, none of the V2–V2 pairs at 4.69 Å and half of the V1–V2 pairs at 4.89 Å", "energy_meV_per_magnetic_atom": -126}, {"order": "parallel spins", "energy_meV_per_magnetic_atom": 0}]}, "structure": {"cell": {"a": 9.578, "b": 8.985, "c": 4.973, "beta": 100.28}, "sites": [["V", "4e", 0, 0.0936, 0.25], ["V", "4e", 0, 0.7263, 0.25], ["Si", "8f", 0.2007, 0.4103, 0.2916], ["O", "8f", 0.1248, 0.2679, 0.1453], ["O", "8f", 0.1272, 0.0928, 0.6483], ["O", "8f", 0.1475, 0.4434, 0.5891]], "relaxed_in": "r²SCAN+U (U = 1 eV on V)", "starting_structure": "a calculated one from the Materials Project"}, "ground_state": {"method": "r²SCAN+U", "program": "dft", "energy_above_hull_meV_per_atom": 19}, "notes_on_the_results": {"notes": ["By their coarse meshes of k-points, the list's energies can be several meV off.", "Spins are opposed in all of the V1–V2 pairs at 2.97 Å and in all of the V1–V1 pairs at 3.00 Å. The spins form alternating (001) layers, 2.4 Å apart.", "This is the lowest state found from 23 collinear starts. The list's distances and energies, per V, are from rougher runs with fewer k-points, on the structure relaxed from parallel spins. With the two compared states relaxed and with the full k-points, this state lies 146 meV per V below parallel spins. The list leaves out further states, from −89 up."]}}